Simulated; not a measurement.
{"formula": "ZrTiSnC", "space_group": "P-3m1", "property": "Mössbauer parameters", "of": {"nucleus": "119Sn"}, "method": {"name": "r²SCAN", "program": "dft", "known_error": "In our tests its isomer shifts missed 27 measured ones by 0.12 mm/s on average, and its splittings were typically a quarter off, and too large for tin(II)."}, "notes": ["The parameters are for atoms at rest. Velocities are for the γ ray of 23.87 keV. The splitting has the sign of eQVzz, for the excited level's tabulated quadrupole moment Q of −132 mb (Stone, IAEA, INDC(NDS)-0833, 2021).", "The isomer shift is against CaSnO₃ or SnO₂, from the density at the nucleus by a straight line that is fitted to the measured shifts of 27 sites. How well it ranks similar crystals hasn't been tested.", "Spin–orbit coupling is left out, which can move the gradients at and beside Sn. In our tests it moved some heavy elements' by next to nothing, and Bi's in Bi₂Se₃ by over half."], "structure": {"cell": {"a": 3.262, "c": 14.303}, "sites": [["Zr", "2d", "1/3", "2/3", 0.0905], ["Ti", "2d", "1/3", "2/3", 0.4242], ["Sn", "2d", "1/3", "2/3", 0.7365], ["C", "1a", 0, 0, 0], ["C", "1b", 0, 0, 0.5]], "relaxed_in": "r²SCAN", "starting_structure": "a calculated one from the Open Quantum Materials Database"}, "values": {"sites": {"Sn": {"isomer_shift_mm_per_s": 2.07, "quadrupole_splitting_mm_per_s": 2.56, "Vzz_1e21_V_per_m2": -30.8, "asymmetry": 0, "Vzz_axis": "along c"}}}, "ground_state": {"method": "r²SCAN", "program": "dft", "energy_above_hull_meV_per_atom": 30, "magnetic_order": "none"}, "notes_on_the_results": {"notes": ["By Löwdin's projections, Sn's valence shell holds 1.46 s and 2.88 p electrons, of which the p orbital along the axis of Vzz holds 1.24 electrons, and the two across it 0.82 each on average. These counts move charge from anions to cations, so they compare only between sites with like neighbours, and to about 0.03 electron. In our tests such counts followed large changes of a gradient, but not always those of about 10%. In a few test crystals an s electron was worth about +3.6 mm/s of shift, and a p electron −0.4."]}, "run_times": {"this_property": ["r²SCAN single point with electric field gradients, 2 runs (8 atoms): 9 s (1,815 k-points) and 15 s (3,528 k-points) on 16 vCPUs (AMD EPYC).", "r²SCAN single point (8 atoms, 900 k-points): 20 s on 4 vCPUs (AMD EPYC).", "Together these used 7.7 vCPU-minutes."]}}